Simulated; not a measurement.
{"formula": "Pb8MnFe2F24", "space_group": "P2_1/c", "property": "a calculation that gave no result", "of": {"calculation": "magnetocrystalline anisotropy", "settings": {"functional": "r2SCAN", "self-consistent": false}}, "method": {"name": "magnetocrystalline anisotropy, for the crystal as relaxed in r²SCAN+U (U = 1.7 eV on Mn and 2.5 eV on Fe)", "program": "dft"}, "notes": ["The remaining notes are on the crystal's structure and ground state.", "In our tests on five chlorides and bromides, the gap in r²SCAN with a U was up to 1.5 eV too narrow. We have tested no fluoride, whose gap may be several eV too narrow.", "r²SCAN+U can choose the wrong magnetic order, or give one to a crystal that really has none."], "caution": "The crystal's structure or ground state is in some doubt; see the notes after the results.", "structure": {"cell": {"a": 9.394, "b": 5.63, "c": 20.142, "beta": 104.83}, "sites": [["Pb", "4e", 0.0969, -0.001, 0.8217], ["Pb", "4e", 0.1737, 0.0257, 0.6316], ["Pb", "4e", 0.3593, 0.5255, 0.7759], ["Pb", "4e", 0.439, 0.5029, 0.5878], ["Mn", "2a", 0, 0, 0], ["Fe", "4e", 0.2526, 0.5013, 0.9538], ["F", "4e", 0.1087, 0.6856, 0.9869], ["F", "4e", 0.1288, 0.2164, 0.9508], ["F", "4e", 0.1263, 0.7415, 0.2266], ["F", "4e", 0.1305, 0.246, 0.2282], ["F", "4e", 0.1355, 0.5708, 0.8603], ["F", "4e", 0.1402, 0.0577, 0.0959], ["F", "4e", 0.3427, 0.0713, 0.5491], ["F", "4e", 0.3564, 0.561, 0.321], ["F", "4e", 0.3687, 0.7125, 0.457], ["F", "4e", 0.3782, 0.1818, 0.4114], ["F", "4e", 0.3892, 0.2396, 0.6836], ["F", "4e", 0.3915, 0.7485, 0.1806]], "relaxed_in": "r²SCAN+U (U = 1.7 eV on Mn and 2.5 eV on Fe)", "starting_structure": "a measured one from the Crystallography Open Database"}, "ground_state": {"method": "r²SCAN+U", "program": "dft", "energy_above_hull_meV_per_atom": 0, "magnetic_order": "ferrimagnetic", "kind_of_order_is_decided_in_this_method": false}, "notes_on_the_results": {"notes": ["The anisotropy is not settled, since the spins' response to spin–orbit coupling comes out unstable. An unstable response may be the method's fault, or the calculated collinear order may be no minimum.", "The remaining notes are on the crystal's structure and ground state.", "The magnetic order is undecided, since the lowest states are too close to rank with confidence."]}, "run_times": {"this_calculation": ["r²SCAN single point with force-theorem magnetic anisotropy, stopped by an error, 3 runs (70 atoms, 12 k-points, spin-polarised): 9.3 to 16 min each on 16 vCPUs (Intel Xeon), summing to 36 min."]}}